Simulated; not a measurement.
{"formula": "Bi2O3", "space_group": "P31c", "property": "second-order optical susceptibility", "method": {"name": "r²SCAN perturbation theory to third order, for the electrons at low frequency with the ions held", "program": "The DFT code, with our own scripts for the figures over directions", "known_error": "In our tests on 17 crystals with gaps over 1.5 eV in r²SCAN, a main entry was typically 15% from the one measured with infrared light and at worst 3 times it, in NaNO₂, and small entries were far rougher."}, "notes": ["The response has local fields but no excitons, and keeps r²SCAN's own gap, which is about 2.1 eV on its k-mesh, though a mesh can miss the band edges.", "d is half of χ⁽²⁾, in Voigt's notation with x along a and z along c. Symmetry, and Kleinman's at low frequency, gives the entries that aren't listed, and all change sign in the inverted crystal.", "A powder's d is Kurtz and Perry's root mean square over orientations, which ignores phase matching. The largest d is a size, without its sign.", "Where a cation has a lone pair, as Pb, Bi and Sn can, r²SCAN can greatly overstate the polar distortion, as it did in PbTiO₃ and Sn₂P₂S₆.", "The tests that give the known error had no compound of Bi.", "The values leave out spin–orbit coupling.", "The remaining notes are on the crystal's structure and ground state.", "With spin–orbit coupling a gap in r²SCAN is usually too narrow, so it needn't be nearer the real one than the gap without."], "structure": {"cell": {"a": 7.803, "c": 6.087}, "sites": [["Bi", "2b", "1/3", "2/3", 0], ["Bi", "6c", 0.1435, 0.3413, 0.4979], ["O", "6c", 0.0807, 0.4922, 0.8005], ["O", "6c", 0.116, 0.867, 0.1173]], "relaxed_in": "r²SCAN", "starting_structure": "a calculated one from the Materials Project"}, "values": {"powder_d_pm_per_V": 9.24, "largest_d_with_pump_and_harmonic_polarised_alike_pm_per_V": 20.9, "light_polarised_for_that_d": "along c", "d_pm_per_V": {"d33": -20.9, "d11": 5.15, "d31": 3.3}, "refractive_indices_for_light_polarised": {"across c": 2.514, "along c": 2.551}, "miller_ratio_pm_per_V": 0.059}, "measured": ["Measured on Bi2O3 (P21/c): refractive index 2.45 (at 589 nm).", "Measured on Bi2O3 (cubic): refractive index 2.42 (at 589 nm).", "Measured on Bi2O3 (monoclinic, P21/c): refractive index 2.45 (at 589 nm, only one index listed).", "Measured on Bi2O3 (α (bismite), P21/c): refractive index 2.42 (at 589 nm).", "Measured on Bi2O3 (P21/c): refractive index 2.48 (at 580 nm)."], "ground_state": {"method": "r²SCAN", "program": "dft", "energy_above_hull_meV_per_atom": 35, "magnetic_order": "none"}, "notes_on_the_results": {"notes": ["Miller's ratio is the powder's d over the cube of the mean linear susceptibility. The run bounds its own numerical error at 0.03 pm/V in an entry of d.", "The remaining notes are on the crystal's structure and ground state.", "The crystal lies 35 meV per atom above another structure of this formula, a measured one (COD 1526458) in space group P2_1/c.", "Without spin–orbit coupling, a wide gap in r²SCAN of an oxide of Bi is typically within about 10% of the measured edge of absorption."]}, "run_times": {"this_property": ["r²SCAN DFPT Raman tensors and χ⁽²⁾ with their ground state (20 atoms, 36 k-points, 150-point k-mesh for the density and further k-points of its own for the field's response): 1.9 min on 16 vCPUs (AMD EPYC)."]}}